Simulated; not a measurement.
{"step": "CH2C* → CH2* + C*", "face": "RuAl(100)", "about": "Part of a network of reactions for the thermal atomic layer deposition of RuAl on itself. The slab was cut from the crystal at rev-vdW-DF2's lattice (a = 2.993 Å), and is 8.8 Å thick, with its lowest 57% of atoms held and Al outermost. In rev-vdW-DF2 it had the lowest surface energy of 8 endings of 5 low-index faces that aren't polar, each in its smallest cell, at chemical potentials midway between those of the film's equilibria with its two neighbouring solids. In rev-vdW-DF2's tests of this slab with Cl, CO and an adatom, a finer k-mesh than the energies' moved an energy of adsorption by up to 0.02 eV (0.9%), a wider cell (where the site was the same) by 0.02 eV (0.9%), and more held layers by 0.02 eV (1.2%), where the percentages are of those energies' mean size.", "method": "Plane-wave PAW DFT in our DFT code. rev-vdW-DF2 made the structures and vibrations, from starts that learned potentials proposed, and r²SCAN+rVV10, optB88-vdW and RPBE are single points on those structures. optB88-vdW is close kin to rev-vdW-DF2, so their agreement shows little, and RPBE has no dispersion, so it binds large fragments too weakly. A star marks what is adsorbed. Each fragment is alone in its cell on a clean face, where a film that grows is crowded and rough. Energies are electronic, with no zero-point energy unless they say so. The slab is Al48Ru36, with its lowest 48 atoms held, in a cell of 1.07 nm² by 25 Å, with a dipole correction. Its k-mesh is 2×2 shifted for structures and 3×3 for energies, which are extrapolated from a Gaussian smearing of 0.2 eV. Each energy had a search for lower electronic states. rev-vdW-DF2's also tested for a magnet, and the other methods have spin only where it found one. Wavenumbers are with the slab held still, so by the reduced mass the stretch of a bond to one of its atoms is too low, by up to about half where that atom is much the lighter. Reactants and products are each at their lowest found, and apart, from runs that aren't among those timed here. Atoms count as bonded within 1.22 times the sum of their covalent radii plus 0.1 Å, and hollows of different stacking aren't told apart.", "search": "The learned potential PET-MAD began 18 scans and 40 guesses with the bonds half made, and refined the lowest, which it also tried at 24 other places. Another learned potential climbed from 32 copies of the lowest tops. DFT tried 2 of the lowest paths, and a lower one may exist. Moves between sites and conformers are taken to be faster than the step. One calculator jumped between all these structures, which is the likely cause of any warning on its trajectory's energy.", "known_errors": ["Against 15 barriers of small molecules on Ru, Rh, Ir and NiAl, derived from measurements (three are those of functionals that match molecular beams, one of them RPBE), the mean absolute error was 0.41 eV (46% of the mean size) in rev-vdW-DF2, 0.50 (55%) in r²SCAN+rVV10, 0.35 (39%) in optB88-vdW and 0.16 (18%) in RPBE. On average rev-vdW-DF2 put the 7 from the gas 0.56 eV (77%) too low, the 5 splittings on the surface 0.29 eV (31%) too low and the 3 recombinations 0.28 eV (22%) too high. In rev-vdW-DF2, 29 differences between them of over 0.2 eV (0.87 on average) were 58% off, and 86% had the right sign. So rev-vdW-DF2 missed our pass mark (0.2 eV and 25%, with differences under 50% off and 85% right in sign). RPBE met it. Trends between faces are barely tested. No measured case had a halogen, a precursor or a large ligand, or was on Mo or a silicide.", "A random 162 steps were searched again on PET-MAD alone, about three times as hard and from another seed. In rev-vdW-DF2 its top was over 0.1 eV lower (about 14% of a typical barrier) in 24, and that much higher in 11. Only 10 of the lower ones were converged saddles that lead to the products, and those were at most 0.5 eV lower.", "As a test of the program alone, VASP made r²SCAN+rVV10 single points on the same structures for 1099 steps of smaller fragments without spin. Its barriers differed from our DFT code's by a mean 0.004 eV (0.6% of their mean size), and by at most 0.03."], "outcome": "The top is a saddle that was converged on DFT's forces, with a negative curvature along its mode. DFT relaxations from its two sides gave the structures before and after it. Those could stop at 0.05 eV/Å, so either may be a shelf and no true minimum.", "top_above_the_reactants_eV": {"rev-vdW-DF2": 1.67, "r²SCAN+rVV10": 1.93, "optB88-vdW": 1.62, "RPBE": 1.61, "range": "0.32 eV, 19% of their mean size (0.31 eV without RPBE)"}, "reaction_energy_eV": {"rev-vdW-DF2": 0.53, "r²SCAN+rVV10": 0.8, "optB88-vdW": 0.39, "RPBE": 0.34, "range": "0.46 eV, 89% of their mean size (0.41 eV without RPBE)", "signs": "agree"}, "rates": {"about": "By transition-state theory, at kT/h over the highest in free energy of the top and the two sides, with no tunnelling, diffusion or count of equivalent paths. Where two fragments meet, a constant is per site, and is to be multiplied by both coverages. The adsorbate's atoms vibrate harmonically on a rigid slab, with imaginary modes and those under 50 cm⁻¹ raised to that, which understates the entropy of what is loosely bound.", "°C": [200, 300, 400], "forward": {"rev-vdW-DF2_zero_point_change_to_the_top_eV": -0.09, "rev-vdW-DF2_prefactor_over_the_top_at_300_°C_per_s": "5.3e+12", "log10_rate_constant_per_s": {"rev-vdW-DF2": [-4.2, -1.2, 0.9], "r²SCAN+rVV10": [-6.9, -3.4, -1.0], "optB88-vdW": [-3.6, -0.7, 1.3], "RPBE": [-3.6, -0.7, 1.4], "range": [3.3, 2.7, 2.4], "range_without_RPBE": [3.3, 2.7, 2.3]}}, "backward": {"rev-vdW-DF2_zero_point_change_to_the_top_eV": -0.03, "rev-vdW-DF2_prefactor_over_the_top_at_300_°C_per_s": "7.6e+12", "log10_rate_constant_per_s": {"rev-vdW-DF2": [0.9, 3.0, 4.5], "r²SCAN+rVV10": [1.1, 3.2, 4.6], "optB88-vdW": [0.1, 2.3, 3.9], "RPBE": [-0.4, 1.9, 3.6], "range": [1.5, 1.3, 1.0], "range_without_RPBE": [1.0, 0.9, 0.7]}}}, "in_rev-vdW-DF2": {"apart": {"CH2C*": "C to 2 Al and 1 Ru; C to 1 Al", "CH2*": "C to 2 Al", "C*": "C to 4 Al and 1 Ru"}, "along_the_path": {"before": {"eV_against_the_top_on_the_structures_mesh": -1.52, "parting_C1–C2_Å": 1.5, "bonded": "C to 3 Al and 1 Ru; C to 1 Al"}, "top": {"eV_against_the_top_on_the_structures_mesh": 0.0, "parting_C1–C2_Å": 2.25, "bonded": "C to 4 Al and 1 Ru; C to 2 Al"}, "after": {"eV_against_the_top_on_the_structures_mesh": -0.64, "parting_C1–C2_Å": 3.25, "bonded": "C to 2 Al and 2 Ru; C to 2 Al"}}, "at_the_top": {"bonds_to_the_slab_Å": {"C1–Al(s)": [1.97, 2.0, 2.21, 2.41], "C1–Ru(s)": [2.07], "C2–Al(s)": [2.02, 2.19]}, "own_bonds_Å": {"C2–H3": 1.11, "C2–H4": 1.1}, "bader_charge_e": -2.93, "bader_charges_e": {"C1": -1.78, "C2": -1.13, "H3": -0.02, "H4": 0.01}, "work_function_eV": {"clean": 3.36, "with_it": 3.86}, "d_band_centre_of_the_bonded_atoms_when_clean_eV": -1.24, "largest_move_of_a_slab_atom_Å": 0.33, "wavenumbers_cm-1": "330i 246 307 354 484 527 591 624 771 1302 2867 3028", "structure_Å": "C1 0.00 0.00 0.64; C2 1.70 -0.84 1.86; H3 2.33 -1.69 2.19; H4 1.19 -0.42 2.73; Ru(s) 0.36 -0.16 -1.39; Al(s) -0.04 1.93 0.13; Al(s) 2.37 0.22 0.28; Al(s) -1.80 -0.61 0.12; Al(s) 0.77 -2.04 0.27"}}, "run_times": ["a search for a fragment's poses with the learned potential PET-MAD (88 atoms): 175 s on 16 vCPUs (AMD EPYC).", "a search for a step's saddles with the learned potential PET-MAD (88 atoms): 593 s on 16 vCPUs (AMD EPYC).", "rev-vdW-DF2 search for a saddle and its ends in our DFT code, with the learned potential PET-MAD choosing the steps (88 atoms): 513 s on 16 vCPUs (AMD EPYC).", "rev-vdW-DF2 relaxation of a slab in our DFT code (84 atoms): 28 s on 16 vCPUs (AMD EPYC).", "rev-vdW-DF2 single point on a slab in our DFT code, with a search for lower electronic states, 3 runs (84 to 88 atoms): 19 to 249 s each on 16 vCPUs (AMD EPYC).", "r²SCAN+rVV10 single point on a slab in our DFT code, with a search for lower electronic states, 2 runs (84 to 88 atoms): 89 to 159 s each on 16 vCPUs (AMD EPYC).", "optB88-vdW single point on a slab in our DFT code, with a search for lower electronic states, 2 runs (84 to 88 atoms): 42 to 66 s each on 16 vCPUs (AMD EPYC).", "RPBE single point on a slab in our DFT code, with a search for lower electronic states, 2 runs (84 to 88 atoms): 21 to 46 s each on 16 vCPUs (AMD EPYC).", "searches for saddles and their ends with a learned potential, and not DFT (88 atoms): 7 s on one shared H100.", "rev-vdW-DF2 force constants of an adsorbate by finite differences in our DFT code (88 atoms): 348 s on 16 vCPUs (AMD EPYC)."]}